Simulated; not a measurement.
{"formula": "RbCuIrBr6", "space_group": "C2", "property": "effective masses", "method": {"name": "r²SCAN+rVV10 without spin–orbit coupling or phonons, as the bare bands' conductivity masses, averaged over each edge's carriers at 300 K", "program": "The DFT code and BoltzTraP2 26.3.1"}, "notes": ["A carrier's mass is the harmonic mean over directions.", "The distance to the next band is the least at one k-point, among the states within 0.1 eV of the edge.", "A density-of-states mass is that of one band with both spins which would hold as many carriers.", "Spin–orbit coupling on its heavy atoms can change the masses markedly.", "The moments are held in their order, which a real crystal may have lost at 300 K. Another order, even of nearly the same energy, can halve or double a heavy mass.", "Coordinates of k are in the reciprocal axes of the conventional cell.", "The remaining notes are on the crystal's structure and ground state.", "r²SCAN binds monovalent Cu in halides too weakly against divalent Cu and the metal, by 0.3 to 0.5 eV for each Cu atom in our tests against measurement. So it makes the real CuCl, CuBr and CuI unstable, and halides with less Cu too stable.", "Without a U, the gap in r²SCAN+rVV10 of a compound with moments on an open d shell can be several times too narrow.", "r²SCAN+rVV10 can choose the wrong magnetic order, or give one to a crystal that really has none."], "caution": "Some of these results are doubtful; see the notes after them.", "structure": {"cell": {"a": 6.455, "b": 11.427, "c": 7.662, "beta": 90.56}, "sites": [["Rb", "2a", 0, 0, 0], ["Cu", "2b", 0, 0.3384, 0.5], ["Ir", "2b", 0, 0.6764, 0.5], ["Br", "4c", 0.1453, 0.5192, 0.3175], ["Br", "4c", 0.1824, 0.8282, 0.3254], ["Br", "4c", 0.1926, 0.1877, 0.2999]], "relaxed_in": "r²SCAN+rVV10", "starting_structure": "a calculated one from the Alexandria database"}, "values": {"electron_mass_mₑ": 9.7, "electron_masses_by_direction_mₑ": {"at 5° from the normal to the bc plane": 5.8, "at 5° from c": 12, "along b": 18}, "electron_density_of_states_mass_mₑ": 5.6, "effective_density_of_conduction_states_at_300_K_per_cm3": 3.3e+20, "conduction_bottom_at": "near k = (0.4, 0, 0.4)", "distance_to_the_next_conduction_band_of_its_spin_eV": 1.85, "distance_to_the_conduction_bottom_of_the_other_spin_eV": 1.87, "hole_mass_mₑ": 7.3, "hole_masses_by_direction_mₑ": {"at 4° from a": 2.9, "at 4° from the normal to the ab plane": 25, "along b": 34}, "hole_density_of_states_mass_mₑ": 6.5, "effective_density_of_valence_states_at_300_K_per_cm3": 4.2e+20, "valence_top_at": "near k = (0.51, 0, −0.33)", "distance_to_the_next_valence_band_of_its_spin_eV": 0.08, "distance_to_the_valence_top_of_the_other_spin_eV": 0.13}, "ground_state": {"method": "r²SCAN+rVV10", "program": "dft", "energy_above_hull_meV_per_atom": 66, "magnetic_order": "ferromagnetic", "kind_of_order_is_decided_in_this_method": false}, "notes_on_the_results": {"notes": ["HSE06 puts the valence top at zone-boundary point k = (0, 1, 0), so the holes' masses may differ from these.", "The gap of these bands, 0.27 eV, is well under HSE06's, 1.40, but HSE06 can overstate the gaps of such compounds, so either may be the nearer.", "The remaining notes are on the crystal's structure and ground state.", "The crystal's relaxation began in space group P312 with 9 atoms in the primitive cell, and didn't keep that symmetry.", "The magnetic order is undecided, since the lowest states are too close to rank with confidence."], "on_the_method": {"known_error": "We have no test on magnets or on bands as narrow as its electrons' and holes', whose masses depend strongly on the functional, and whose real carriers often hop as small polarons."}}, "run_times": {"this_property": ["r²SCAN+rVV10 single point with band energies, 5 runs (9 atoms, 144 k-points, spin-polarised): from 14 s (bands at 1 k-point) to 51 s (bands at 320 k-points) on 16 vCPUs (Intel Xeon), summing to 2.8 min.", "BoltzTraP2, band interpolation and Boltzmann transport (9 atoms, 8 bands, 308 irreducible k-points): 6 s on 4 vCPUs (Intel Xeon).", "Together these used 44 vCPU-minutes."]}}